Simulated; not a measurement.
{"formula": "CdZnGe2P4", "space_group": "I-4", "property": "point defect", "of": {"defect": "In on Cd's site"}, "method": {"name": "HSE06 supercell at one k-point, with the atoms held where r²SCAN left them after a search in PBEsol, and corrected for its size", "program": "VASP 6.6.1, with our DFT code for the band gap and the permittivities, and pydefect 0.10.1 for the correction", "known_error": "Twenty donors' levels were 0.13 eV from measured ones on average, but the eight deeper than 0.1 eV were 0.3 off and the worst 1.2."}, "notes": ["Charges from +1 to −1 were calculated, in a supercell of 48 atoms whose images lie 10.4 Å apart. There, at one mean-value k-point, away from Γ, VASP relaxed seven defect structures with PBEsol, and then, with r²SCAN, the best at each charge that the defect held. A relaxation stops, often at its first step in the second functional, once it is predicted to gain under 4 meV more in the first or 8 meV in the second, and that gain is counted. One that runs out of steps may have up to 50 meV left. The size correction (after Kumagai and Oba) uses a static permittivity of 12.8 to 12.9 by axis.", "Only the nearest neighbours are listed, so longer bonds may be left out.", "A shallow level's depth isn't the hybrid's own, since the model takes its mass and permittivity from the study in r²SCAN.", "The remaining notes are on the crystal's structure and ground state.", "The gap in r²SCAN is typically 20 to 30% too narrow, by our tests."], "caution": "Some of these results are doubtful; see the notes after them.", "structure": {"cell": {"a": 5.594, "c": 10.817}, "sites": [["Cd", "2a", 0, 0, 0], ["Zn", "2c", 0, 0.5, 0.25], ["Ge", "2b", 0, 0, 0.5], ["Ge", "2d", 0, 0.5, 0.75], ["P", "8g", 0.2311, 0.2379, 0.6302]], "relaxed_in": "r²SCAN", "starting_structure": "a calculated one from the Open Quantum Materials Database"}, "values": {"host_band_gap_eV": 1.84, "stable_charges": [1, 0], "transition_levels": [{"charges": "+1/0", "above_valence_band_eV": 1.82, "below_conduction_band_eV": 0.02, "kind": "shallow donor"}]}, "ground_state": {"method": "r²SCAN", "program": "our DFT code", "energy_above_hull_meV_per_atom": 12, "magnetic_order": "none"}, "notes_on_the_results": {"notes": ["VASP then ran HSE06 on two of the defect's structures and on the perfect cell, with the atoms held. Those are the states that were stable in r²SCAN or might become so, and the hybrid hasn't tested any other charge. The valence-band top is the perfect cell's highest level, moved by r²SCAN's step from its k-point to the true top, and the gap of 1.8 eV is HSE06's by our DFT code.", "As the Fermi level rises through the gap, the defect's charge goes from +1 to 0. (+1/0) is shallow: no deeper state of its electron was found, and a hydrogen-like model with a calculated band mass of 0.26 free-electron masses binds it by roughly 0.021 eV. No negative state was found to be stable in the gap.", "Counting from the valence-band top, the study from r²SCAN's energies, in the same gap, has (+1/0) shallow, about 0.021 eV from the conduction-band bottom by a hydrogen-like model.", "At a charge of +1, it has 4 P at 2.52 Å, where Cd had 4 P at 2.53 Å.", "At a charge of −1 the extra electrons spread widely from each of the search's usual starting structures that settled in PBEsol, whose conduction band lies too low. So two distorted starting structures were relaxed again at a k-point where that band lies 0.14 eV higher. None gave a settled structure with those electrons localised in the gap. A DX centre isn't ruled out."]}, "run_times": {"this_property": ["Our DFT code, r²SCAN single point (8 atoms, 4×4×4 k-mesh): 5 s on 4 vCPUs (Intel Xeon 6975P-C).", "Our DFT code, HSE06 single point with band energies (8 atoms, 5×5×5 k-mesh, bands at 2 k-points): 71 s on 16 vCPUs (AMD EPYC).", "Our DFT code, r²SCAN single point with band energies (8 atoms, 128 k-points, bands at 4 k-points): 6 s on 4 vCPUs (AMD EPYC).", "Our DFT code, r²SCAN DFPT Γ-point phonons, permittivity and Born charges with their ground state (8 atoms, 128 k-points, 9×9×9 k-mesh for the density and further k-points of its own for the field's response): 1.7 min on 16 vCPUs (AMD EPYC).", "pydefect, finite-size charge corrections, 9 runs: 2 to 4 s each on 4 vCPUs (AMD EPYC), summing to 27 s.", "Its runs, timed or not, include those on the perfect crystal, and the semilocal search for the defect's structures."]}}